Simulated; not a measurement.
{"formula": "BaFe12O19", "space_group": "P6_3/mmc", "property": "the electronic and static permittivities, Born charges and optical vibrations at Γ", "method": {"name": "the dielectric response, starting from the crystal as relaxed in PBE+U (U = 3.5 eV on Fe)", "program": "our DFT code", "run_in": "PBE+U", "as_run": ["Our DFT code calculated the response to a field and the vibrations at Γ by perturbation theory in PBE+U, for the relaxed crystal, in its magnetic order."], "by_quantity": ["birefringence: PBE+U, of the electrons alone, at long wavelengths; in size", "refractive index: PBE+U, of the electrons alone, at long wavelengths"], "in_general": "Perturbation theory gives the electronic permittivity and, except in most magnets, the Born charges. Where it can't take the ground state's functional, another stands in. Harmonic vibrations give the ions' part. Against measurements, r²SCAN's electronic permittivity was typically 5% off (HSE06's 2%), at worst 31% high or 66% low, and the top frequency 3%. Across 120 crystals, r²SCAN's static permittivity was typically 4% off below 20, and 21% above. Our DFT code gives the electrons' response and force constants. A repeat uses VASP. Our own scripts take slopes where runs give only forces or Berry phases, impose symmetry and sum rules, find the modes, and apply Gonze and Lee's formulas."}, "notes": ["Our DFT code calculated the response to a field and the vibrations at Γ by perturbation theory in PBE+U, for the relaxed crystal, in its magnetic order."], "caution": "Some of these results are doubtful; see the notes after them.", "values": {"electronic_permittivity": 7.47, "static_permittivity": null, "refractive_index": 2.732, "birefringence": 0.169, "lowest_optical_vibration_at_Γ_in_cm⁻¹": -59, "highest_vibration_at_Γ_without_the_longitudinal_shift_in_cm⁻¹": 665, "highest_vibration_at_Γ_with_the_longitudinal_shift_in_cm⁻¹": 665}, "structure": {"cell": {"a": 5.967, "c": 23.459}, "sites": [["Ba", "2c", "1/3", "2/3", 0.25], ["Fe", "2a", 0, 0, 0], ["Fe", "2b", 0, 0, 0.25], ["Fe", "4f", "1/3", "2/3", 0.5268], ["Fe", "4f", "1/3", "2/3", 0.6901], ["Fe", "12k", 0.1687, 0.3374, 0.1083], ["O", "4e", 0, 0, 0.1509], ["O", "4f", "1/3", "2/3", 0.0551], ["O", "6h", 0.8184, 0.6368, 0.25], ["O", "12k", 0.1573, 0.3146, 0.5519], ["O", "12k", 0.4975, -0.005, 0.1497]], "relaxed_in": "PBE+U (U = 3.5 eV on Fe)", "starting_structure": "a measured one from the Crystallography Open Database"}, "notes_on_the_results": {"notes": ["Electronic permittivity ε∞, with the ions held: 7.77 in the plane of a and b and 6.86 along c, with a mean of 7.47. Well below the gap and above the vibrations, the mean gives a refractive index of 2.732, and the birefringence is 0.169, with the lower index for a field along c.", "Born charges in e, as means over directions, with their range over an element's sites: Ba +2.88, Fe +3.26 to +4.63, O −2.80 to −2.24.", "The static permittivity is too unsure to count as a result. A vibration at Γ is imaginary, at 59i cm⁻¹, so in PBE+U the crystal would distort, unless zero-point motion or heat holds it. The ions' response holds only at a minimum. Moving the atoms along the vibration at 59i cm⁻¹ would lower the space group to P6_3mc. From the electrons and the real vibrations alone, the static permittivity would be 23.8 in the plane of a and b and 22.0 along c, with a mean of 23.2.", "Optical vibrations at Γ, without the longitudinal shift, run from 59i to 665 cm⁻¹, and number 189. Other imaginary ones lie at 33i cm⁻¹. The lowest one's kinetic energy is 91% Fe, and the highest one's 99% O. With the field that a long polar wave brings, the polar vibrations reach 640 cm⁻¹ at most, so the highest frequency is still the 665 of one that isn't polar.", "By site, the lowest vibration's kinetic energy is 89% Fe2."], "on_the_method": {"caveats": ["The static permittivity is too unsure to count as a result. A vibration at Γ is imaginary, at 59i cm⁻¹, so in PBE+U the crystal would distort, unless zero-point motion or heat holds it.", "Other imaginary ones lie at 33i cm⁻¹."]}}, "run_times": {"this_calculation": ["Our DFT code, PBE+U DFPT Γ-point phonons, permittivity and Born charges with their ground state (64 atoms, 50 k-points, 72-point k-mesh for the field's response in a reduced basis, spin-polarised): 2.3 h on 32 vCPUs (AMD EPYC)."]}}